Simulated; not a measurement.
{"formula": "GeTe2O6", "space_group": "C2/c", "property": "band gap under pressure", "method": {"name": "r²SCAN, from cells of slightly less and more volume with the shape and atoms relaxed, at 0 K", "program": "dft", "known_error": "In our tests of r²SCAN on nine mostly stiff crystals without moments, the gap's dE/d ln V was on average 1.0 eV from the measured one and its dE/dP 7 meV per GPa, though a soft crystal's error per GPa can be many times that."}, "notes": ["The slopes leave out spin–orbit coupling, which can change them.", "The remaining notes are on the crystal's structure and ground state.", "The gap in r²SCAN is typically 20 to 30% too narrow, by our tests."], "caution": "Some of these results are doubtful; see the notes after them.", "values": {"gap_slope_with_pressure_meV_per_GPa": -34.0, "gap_slope_with_log_volume_eV": 0.18, "least_direct_gap_slope_with_log_volume_eV": 0.48, "hydrostatic_bulk_modulus_GPa": 5.2}, "structure": {"cell": {"a": 10.451, "b": 9.842, "c": 9.033, "beta": 124.97}, "sites": [["Ge", "4e", 0, 0.1969, 0.25], ["Te", "8f", 0.1618, 0.4714, 0.5273], ["O", "8f", 0.0858, 0.4884, 0.6714], ["O", "8f", 0.0966, 0.2872, 0.4555], ["O", "8f", 0.1415, 0.1005, 0.2534]], "relaxed_in": "r²SCAN", "starting_structure": "a calculated one from the Alexandria database"}, "ground_state": {"method": "r²SCAN", "program": "dft", "energy_above_hull_meV_per_atom": 106, "band_gap_eV": 3.87, "band_gap_with_spin_orbit_eV": 3.79, "magnetic_order": "none"}, "notes_on_the_results": {"notes": ["With 2% less and more volume (steps of 0.02 in ln V), and the shape and atoms relaxed, the pressure changes by +0.09 and −0.11 GPa, which is a bulk modulus of 5.2 GPa. Each 1% of volume changes a by −0.41%, b by 1.01% and c by 0.16%, and the angles too.", "The r²SCAN gap changes by −1 meV when squeezed and by +6 meV when stretched, so dE/d ln V is 0.18 eV and dE/dP is −34.0 meV per GPa. The two sides differ, so that slope is rough.", "The least direct gap changes by −8 meV when squeezed and by +11 meV when stretched, so its dE/d ln V is 0.48 eV and its dE/dP is −93.2 meV per GPa.", "A slope of under 1 eV in the volume is within the method's error, so even its sign is unsure.", "The remaining notes are on the crystal's structure and ground state.", "The crystal lies 106 meV per atom above another structure of this formula, a measured one (COD 2017124) in space group P2_1/c."]}, "run_times": {"this_property": ["r²SCAN relaxation in a fixed cell, 7 runs (18 atoms, 96 k-points): from 7 s (2 steps) to 49 s (7 steps) on 16 vCPUs, summing to 2.4 min.", "r²SCAN single point with band energies, 3 runs (18 atoms, 32 k-points, bands at 49 k-points): 5 to 6 s each on 16 vCPUs (AMD EPYC), summing to 16 s.", "Together these used 42 vCPU-minutes."]}}